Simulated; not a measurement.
{"formula": "Y2MgSe", "space_group": "R-3m", "property": "relaxed structure and formation energy", "method": {"name": "r²SCAN+rVV10", "program": "dft"}, "notes": ["A learned potential took the relaxation's first steps, and DFT finished it. No distortion of lower symmetry was looked for, except any that an order of spins or orbitals brings, so the crystal may be unstable against one.", "The hull is built from a list of measured and predicted phases of these elements, in the same method. Most of those were relaxed by a learned potential and then loosely by DFT, which in a few left the potential's cell as it was.", "In our tests the cohesive energies of 22 transition metals missed by 0.4 eV per atom on average, and a compound carries its elements' errors in proportion.", "The states at the Fermi level are averaged over about 0.1 eV.", "The formation energy is relative to hcp Y (ferromagnetic in r²SCAN+rVV10, unlike the real metal; the moments lower that metal by about 40 meV per Y atom), hcp Mg and trigonal Se.", "Our list of phases has no other structure of this formula, so none was compared."], "values": {"formation_energy_eV_per_atom": -0.989, "energy_above_hull_meV_per_atom": 87, "cohesive_energy_eV_per_atom": 4.29, "band_gap_eV": 0.0, "states_at_fermi_level_per_eV_per_atom": 0.67, "unenhanced_sommerfeld_coefficient_mJ_per_K2_per_mol_of_atoms": 1.58, "density_g_per_cm3": 4.32, "volume_Å3_per_atom": 26.99, "magnetic_order": "none", "dimensions_of_bonding": 3, "is_polar": false, "nearest_neighbours_Å": {"Y–Se": 2.84, "Y–Mg": 3.29}, "neighbours": {"Y": "3 Se at 2.84 Å and 3 Mg at 3.29 Å", "Mg": "6 Y at 3.29 Å", "Se": "6 Y at 2.84 Å [SeY₆ octahedron, angles 86 to 94°]"}, "shortest_distances_of_other_pairs_Å": {"Y–Y": 3.86, "Mg–Mg": 3.86}, "lowest_mixture_of_other_formulas": [{"formula": "YMg", "space_group": "Pm-3m", "share_of_atoms": 0.5, "formation_energy_eV_per_atom": -0.111, "structure_is_from": "the Materials Project"}, {"formula": "YSe", "space_group": "Fm-3m", "share_of_atoms": 0.5, "formation_energy_eV_per_atom": -2.041, "structure_is_from": "the Materials Project"}], "energy_above_that_mixture_meV_per_atom": 87}, "structure": {"cell": {"a": 3.863, "c": 25.051}, "sites": [["Y", "6c", 0, 0, 0.2368], ["Mg", "3a", 0, 0, 0], ["Se", "3b", 0, 0, 0.5]], "relaxed_in": "r²SCAN+rVV10", "before_relaxation": {"source": "a calculated one from the Alexandria database", "space_group": "R-3m", "cell": {"a": 3.872, "c": 25.311}, "sites": [["Y", "6c", 0, 0, 0.2366], ["Mg", "3a", 0, 0, 0], ["Se", "3b", 0, 0, 0.5]]}}, "notes_on_the_results": {"notes": ["Through its 3 Se, Y shares edges with 3 Y, and corners with 9 Y (Y–Se–Y 86 to 180°). That count leaves out Mg.", "No lower state came from starting with parallel or opposed spins."], "on_the_method": {"known_error": "On compounds with a large volume per atom in our tests, it missed measured formation enthalpies by 0.06 eV per atom and volumes by 1.7% on average. Its competing phases and elements may have used any of our builds. Put on one zero, their energies agreed within 0.13 meV per atom in nine of ten, but about one magnetic run in fifty ended in another state."}}, "run_times": {"relaxation_and_ground_state": ["The learned potential PET-MAD, first guess at the structure, which DFT may not use (4 atoms): 15 s on 4 vCPUs (AMD EPYC).", "r²SCAN+rVV10 single point, 9 runs: from 6 s (4 atoms, 432 k-points, light settings) to 11 s (8 atoms, 196 k-points, spin-polarised, light settings) on 4 vCPUs, summing to 82 s.", "r²SCAN+rVV10 single point, 2 runs (8 atoms, 196 k-points, spin-polarised, light settings): 8 to 9 s each on 16 vCPUs.", "r²SCAN+rVV10 relaxation (4 atoms, 432 k-points, 5 steps): 10 s on 4 vCPUs (Intel Xeon).", "r²SCAN+rVV10 relaxation (4 atoms, 2,646 k-points, 5 steps): 10 s on 16 vCPUs (AMD EPYC).", "r²SCAN+rVV10 single point with band energies (4 atoms, 400 k-points, bands at 276 k-points): 10 s on 4 vCPUs (AMD EPYC).", "Together these used 15 vCPU-minutes."]}}